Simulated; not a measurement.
{"formula": "YFe8Al4", "space_group": "I4/mmm", "property": "magnetocrystalline anisotropy and orbital moments", "method": {"name": "r²SCAN with spin–orbit coupling, in the projected form, by second variation, summed by tetrahedra, without the spins' canting", "program": "dft", "known_error": "On 20 ferromagnetic metals in our tests, given their measured structures and orders, it had the measured easy direction for 16 and the anisotropy constant within a factor of two for 10, but another order can reverse its sign. r²SCAN has no unique form for spins that can tilt. On 60 random magnets with small cells, in the DFT code but with smearing, older PAW data and coarser k-meshes, the spin–orbit part in its multicollinear form, which we trust less, differed from the projected form's by a median of 21%, and had the other sign for 6."}, "notes": ["The anisotropy is for 0 K, and includes the dipolar energy. We haven't tested the orbital moments against measurements.", "An element's sites are numbered as they come in the structure.", "The remaining notes are on the crystal's structure and ground state.", "r²SCAN puts the magnetic metals Cr, Fe and Co too low in energy beside many of their compounds, so one that has been made can seem unstable, most of all where that element is among its competing phases.", "r²SCAN can give a metal moments that are too large, or that the real one lacks, and can choose the wrong order."], "caution": "Some of these results are doubtful; see the notes after them.", "values": {"anisotropy_constant_MJ_per_m3": 0.003, "anisotropy_energy_meV_per_magnetic_atom": 0.0004, "easy_axis": "c", "direction_is_clear_of_the_k_point_error": false, "spin_magnetisation_T": 1.21, "orbital_moments_μB": {"spins along c": {"Y": -0.007, "Fe1": 0.047, "Fe2": 0.057, "Al": -0.003}, "spins along a": {"Y": -0.011, "Fe1": 0.048, "Fe2": 0.048, "Al": -0.001}}}, "structure": {"cell": {"a": 8.56, "c": 4.972}, "sites": [["Y", "2a", 0, 0, 0], ["Fe", "8f", 0.25, 0.25, 0.25], ["Fe", "8j", 0.2773, 0.5, 0], ["Al", "8i", 0.3471, 0, 0]], "relaxed_in": "r²SCAN", "starting_structure": "a calculated one from the Materials Project"}, "ground_state": {"method": "r²SCAN", "program": "dft", "energy_above_hull_meV_per_atom": 80, "magnetic_order": "ferromagnetic"}, "notes_on_the_results": {"notes": ["Spin–orbit coupling is added to the collinear state by second variation. In r²SCAN the spin moments within atomic spheres are Y −0.26, Fe1 2.42, Fe2 2.85, Al −0.13 μB.", "The easy axis comes out as c. Spins at right angles to it, along a, cost 0.0004 meV per magnetic atom more, so K = 0.0030 MJ/m³, to within about 0.0197 from the k-points and how they are summed. K is too near its error, so which direction is easier isn't settled.", "In meV per magnetic atom, the energy along a less that along c is made of +0.0085 from spin–orbit coupling in second variation with smearing, −0.0056 from removing the smearing and −0.0025 from the dipolar fields between the atoms (without a sample's shape). Half the change in each element's spin–orbit energy is Y −0.0092, Fe +0.0190, Al +0.0005. That splits what two elements cause together equally between them, and would add up to the first part if second order were exact. The shares leave out what removing the smearing adds, so they are at best a rough guide to which element causes the anisotropy.", "Orbital moments are means over a site's atoms, projected on orthogonalised (Löwdin) atomic orbitals, in second variation, and positive where parallel to the atom's spin.", "The anisotropy field 2|K|/M would be 0.0063 T and the hardness 0.05, but no field, magnetic hardness or energy product is given as a value, since K's sign isn't settled.", "The dipolar part is summed over the spin density of the run without spin–orbit coupling. It leaves out each atom's field on itself, taking an atom to be all the points that lie nearest to it. With touching spheres as the atoms, it would be −0.0024 meV per magnetic atom, in place of −0.0025.", "In its projected form, r²SCAN sees the spin density only along the direction that is being tested, so a tilt of the spins away from that direction has no exchange field. Symmetry lets the spins cant when they lie along some of these directions. The projected form leaves out the energy of that canting, which can exceed the whole anisotropy, and reverse its sign.", "The finest k-mesh has 2,880 points. The directions' energies are summed on it by tetrahedra, which have no smearing but converge more slowly with the k-mesh. The density, the spin and orbital moments and the elements' shares have a Gaussian smearing of 0.1 eV. The PAW data and the cutoff, of 561 eV, are the defaults of the DFT code."]}, "run_times": {"this_property": ["r²SCAN single point (13 atoms, 360 k-points, spin-polarised): 55 s on 4 vCPUs (Intel Xeon).", "NumPy and SciPy, dipolar sum over the spin density: 14 s on 4 vCPUs (Intel Xeon).", "r²SCAN single point with force-theorem magnetic anisotropy, continued from the converged state (13 atoms, 360 k-points, 2,880-point k-mesh for the non-self-consistent bands, spin-polarised): 8.7 min on 4 vCPUs (Intel Xeon).", "Together these used 39 vCPU-minutes."]}}